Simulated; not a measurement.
{"formula": "Ca2Mn2O2SeS", "space_group": "Cm", "property": "altermagnetism and spin splitting", "method": {"name": "r²SCAN", "program": "our DFT code", "known_error": "Its classing of a given order agreed with a second analysis for all 137 antiferromagnets in our tests, so it is as sure as the calculated order and structure."}, "notes": ["The remaining notes are on the crystal's structure and ground state.", "r²SCAN can choose the wrong magnetic order, or give one to a crystal that really has none."], "caution": "The crystal's structure or ground state is in some doubt; see the notes after the results.", "structure": {"cell": {"a": 13.447, "b": 3.821, "c": 5.857, "beta": 89.86}, "sites": [["Ca", "2a", 0, 0, 0], ["Ca", "2a", 0.3273, 0, 0.4977], ["Mn", "2a", 0.6029, 0, 0.596], ["Mn", "2a", 0.711, 0, 0.115], ["O", "2a", 0.5892, 0, 0.9367], ["O", "2a", 0.7339, 0, 0.4481], ["Se", "2a", 0.3263, 0, 0.9927], ["S", "2a", -0.0029, 0, 0.4937]], "relaxed_in": "r²SCAN", "starting_structure": "a calculated one from the Open Quantum Materials Database"}, "values": {"is_altermagnet": false, "largest_spin_moment_within_a_sphere_μB": 3.75}, "ground_state": {"method": "r²SCAN", "program": "our DFT code", "energy_above_hull_meV_per_atom": 0, "magnetic_order": "antiferromagnetic"}, "repeats": [{"of": "an analysis of altermagnetism", "report": ["VASP calculated it again in r²SCAN, from its magnetic order and with no atom moved. The largest moment in an atom's sphere is 3.75 μB, where it was 3.75.", "Spin symmetry: it isn't an altermagnet, since a translation takes one spin's atoms to the other's, which makes the two spins' bands the same at every k-point. None of the orders that the ground state searched is one.", "VASP made no search of its own for magnetic orders."], "run_times": {"this_calculation": ["VASP, r²SCAN single point (16 atoms, 18 k-points, spin-polarised, light settings): 8.2 min on 4 vCPUs (AMD EPYC).", "VASP, r²SCAN single point (16 atoms, 72 k-points, spin-polarised): 17 min on 16 vCPUs (AMD EPYC).", "Together these used 5.0 vCPU-hours."]}}], "notes_on_the_results": {"notes": ["In the calculated order, spins are opposed in all of the Mn1–Mn2 pairs at 3.17 Å and in all at 3.37 Å. An element's sites are numbered as they come in the structure. The real crystal's pattern can be another.", "It isn't an altermagnet, since a translation takes one spin's atoms to the other's, which makes the two spins' bands the same at every k-point. None of the orders that were searched is one.", "The remaining notes are on the crystal's structure and ground state.", "Without a U, the gap in r²SCAN of a compound with moments on an open d shell can be several times too narrow."]}}